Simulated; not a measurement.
{"formula": "DyWO4Br", "space_group": "P-1", "property": "electronic permittivity and Born charges", "method": {"name": "HSE06 perturbation theory, with the ions held, on the structure from r²SCAN", "program": "our DFT code", "known_error": "In our tests of HSE06 on 19 crystals without moments, the electronic permittivity was typically 2% from the measured one, and at worst 35% too low, but no tested crystal had 4f in the core."}, "notes": ["The indices and the reflectance, at normal incidence, hold well below the gap and above the vibrations, and the polarisability is by Clausius and Mossotti's relation. A single permittivity is a mean over directions, and the single index and the reflectance follow from the mean electronic permittivity. The principal indices are listed lowest first, and the birefringence is their spread.", "Tensors have x along a and y in the plane of a and b, and a Born tensor is that of the atom at its site's listed position, with a row for each direction of the field. An element's sites are numbered in the structure's order.", "The structure's stability wasn't tested in HSE06.", "The values leave out spin–orbit coupling.", "The remaining notes are on the crystal's structure and ground state.", "Dy is calculated as trivalent, with its 4f electrons held in the core, so their moment and levels are left out. Its PAW file is pslibrary's, regenerated with an added f projector that was set by agreement with VASP.", "The gap in r²SCAN is usually too narrow, but the 4f levels that are left out, above all Pr's and Tb's, can really lie inside a wide gap, and make the real one narrower still.", "The ground state's values with spin–orbit coupling are our DFT code's without it, plus the changes that VASP finds in r²SCAN, since our DFT code can't add it with our PAW files that hold 4f electrons in the core."], "caution": "Some of these results are doubtful; see the notes after them.", "values": {"electronic_permittivity": 3.48, "refractive_index": 1.87, "principal_refractive_indices": [1.819, 1.869, 1.91], "birefringence": 0.091, "reflectance_below_the_gap": 0.091, "electronic_polarisability_Å3_per_formula_unit": 13.5, "electronic_permittivity_tensor": [[3.5, 0.03, 0.04], [0.03, 3.31, 0.03], [0.04, 0.03, 3.63]], "born_charges_e": [{"site": "Dy1", "mean": 4.71, "tensor": [[4.39, 0.05, -0.06], [0.1, 4.51, 0.17], [-0.03, 0.02, 5.25]]}, {"site": "Dy2", "mean": 4.33, "tensor": [[4.48, 0.05, 0.01], [0.22, 4.17, 0.17], [0.15, 0.04, 4.33]]}, {"site": "W1", "mean": 4.62, "tensor": [[4.9, 0.09, 0.48], [0, 4.34, -0.01], [0.06, 0.2, 4.61]]}, {"site": "W2", "mean": 4.78, "tensor": [[4.78, 0.07, 0.19], [0.05, 4.82, -0.05], [0.7, 0.05, 4.75]]}, {"site": "O1", "mean": -2.18, "tensor": [[-2.3, 0.65, 0.62], [0.82, -2.81, -0.52], [0.65, -0.43, -1.43]]}, {"site": "O2", "mean": -1.92, "tensor": [[-1.17, -0.45, 0.33], [-0.59, -3.38, 0.75], [0.33, 0.61, -1.21]]}, {"site": "O3", "mean": -2.27, "tensor": [[-2.37, 0.76, 0.74], [0.99, -2.97, -0.66], [0.77, -0.6, -1.48]]}, {"site": "O4", "mean": -1.87, "tensor": [[-1.08, -0.02, -0.51], [-0.01, -0.84, -0.11], [-0.39, -0.1, -3.67]]}, {"site": "O5", "mean": -2.01, "tensor": [[-1.2, 0, 0.06], [-0.08, -0.93, -0.33], [-0.11, -0.44, -3.89]]}, {"site": "O6", "mean": -1.93, "tensor": [[-0.96, -0.54, 0.17], [-0.72, -3.65, 0.96], [0.15, 0.91, -1.2]]}, {"site": "O7", "mean": -1.91, "tensor": [[-3.57, -0.35, -0.99], [-0.47, -0.86, -0.09], [-1.19, -0.09, -1.3]]}, {"site": "O8", "mean": -2.03, "tensor": [[-3.89, -0.31, -1.2], [-0.32, -0.83, -0.18], [-1.28, -0.17, -1.37]]}, {"site": "Br1", "mean": -1.16, "tensor": [[-1.06, 0, -0.07], [0.04, -0.82, -0.01], [-0.01, 0.06, -1.6]]}, {"site": "Br2", "mean": -1.16, "tensor": [[-0.95, -0.01, 0.22], [-0.02, -0.75, -0.08], [0.2, -0.07, -1.79]]}]}, "structure": {"cell": {"a": 6.946, "b": 7.236, "c": 10.87, "alpha": 102.79, "beta": 108.23, "gamma": 94.82}, "sites": [["Dy", "2i", 0.1227, 0.3372, 0.2346], ["Dy", "2i", 0.1653, 0.1045, 0.732], ["W", "2i", 0.2251, 0.8165, 0.1328], ["W", "2i", 0.2679, 0.5865, 0.6253], ["O", "2i", 0.0925, 0.0095, 0.1836], ["O", "2i", 0.1453, 0.6311, 0.198], ["O", "2i", 0.157, 0.7806, 0.7025], ["O", "2i", 0.1539, 0.7364, 0.9571], ["O", "2i", 0.1612, 0.5031, 0.4474], ["O", "2i", 0.2285, 0.3964, 0.697], ["O", "2i", 0.4657, 0.3471, 0.3334], ["O", "2i", 0.5062, 0.1124, 0.796], ["Br", "2i", 0.2367, 0.9911, 0.4787], ["Br", "2i", 0.3136, 0.2796, 0.0181]], "relaxed_in": "r²SCAN", "starting_structure": "a calculated one from the Materials Project"}, "ground_state": {"method": "r²SCAN", "program": "our DFT code", "energy_above_hull_meV_per_atom": 0, "magnetic_order_without_4f_moments": "none"}, "notes_on_the_results": {"notes": ["The field's k-mesh was a little too coarse. So HSE06's response is corrected by two thirds of the change that r²SCAN shows from that mesh to a converged one, since HSE06's electronic permittivity changed by about that share in our tests. Uncorrected, the mean electronic permittivity is 3.45."]}, "run_times": {"this_property": ["Our DFT code, HSE06 single point (28 atoms, 6 k-points): 1.7 min on 16 vCPUs (Intel Xeon).", "Our DFT code, HSE06 DFPT permittivity and Born charges with their ground state (28 atoms, 6 k-points): 19 min on 16 vCPUs (Intel Xeon).", "Our DFT code, r²SCAN DFPT permittivity and Born charges with their ground state, 2 runs (28 atoms): 2.2 min (6 k-points) and 20 min (24 k-points, 288-point k-mesh for the field's response in a reduced basis) on 16 vCPUs (Intel Xeon).", "Together these used 12 vCPU-hours."]}}